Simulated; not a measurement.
{"formula": "HoSI", "space_group": "Pmmn", "property": "one free layer's structure and bands, and the energy to peel it off the crystal", "method": {"name": "r²SCAN+rVV10, with HSE06 for the gap that is marked so", "program": "our DFT code", "known_error": "In our tests its exfoliation energies lay within the wide scatter of measurements for three crystals and 35% under the one measurement for a fourth, the gaps of 11 monolayers were on average a fifth narrower than tunnelling spectra give on a substrate (which itself narrows them), and the ionisation energies of three dichalcogenides were within 0.15 eV of the usual values on a substrate, so that with the narrow gaps their affinities came out 0.4 to 0.6 eV too large, while wide-gap BN's ionisation energy was 1.5 eV too small. Those tests were all without HSE06."}, "notes": ["The band edges leave out the 4f levels of Ho, which may really lie in the gap and set the ionisation energy or the affinity.", "The layer's values leave out spin–orbit coupling, which can narrow a gap by several tenths of an eV, and move its edges, where they have I states.", "The shortest contact between the crystal's layers is I–I.", "The layer was relaxed with about 14 Å of vacuum between its images, keeping its symmetry, and wasn't tested for distortions or unstable vibrations. Its cell is converged to about 0.3% by its stress, with any steps made between relaxations in fixed cells.", "The space group and the ground state are the bulk crystal's, as are the sizes of the errors in the later notes, though their warnings about the method hold for the layer too.", "The remaining notes are on the crystal's structure and ground state.", "Ho is calculated as trivalent, with its 4f electrons held in the core, so their moment and levels are left out. Its PAW file is pslibrary's, regenerated with an added f projector that was set by agreement with VASP.", "The gap in r²SCAN+rVV10 is usually too narrow, but the 4f levels that are left out, above all Pr's and Tb's, can really lie inside a wide gap, and make the real one narrower still.", "With spin–orbit coupling a gap in r²SCAN+rVV10 is usually too narrow, so it needn't be nearer the real one than the gap without.", "The ground state's values with spin–orbit coupling are our DFT code's without it, plus the changes that VASP finds in r²SCAN, since our DFT code can't add it with our PAW files that hold 4f electrons in the core."], "caution": "Some of these results are doubtful; see the notes after them.", "structure": {"free_layer": {"layer_group_in_its_standard_setting": "pmmn", "cell": {"a": 4.128, "b": 5.295, "gamma": 90.0}, "columns": ["element", "x", "y", "height_Å"], "atoms": [["Ho", 0.75, 0.75, -1.118], ["Ho", 0.25, 0.25, 1.118], ["S", 0.75, 0.25, -0.649], ["S", 0.25, 0.75, 0.649], ["I", 0.25, 0.75, -3.314], ["I", 0.75, 0.25, 3.314]], "relaxed_in": "r²SCAN+rVV10"}, "bulk_crystal": {"origin_choice": 2, "cell": {"a": 4.133, "b": 5.307, "c": 9.135}, "sites": [["Ho", "2a", 0.25, 0.25, 0.1209], ["S", "2b", 0.25, 0.75, 0.0724], ["I", "2b", 0.25, 0.75, 0.6393]], "relaxed_in": "r²SCAN+rVV10", "starting_structure": "a calculated one from the Materials Project"}}, "values": {"exfoliation_energy_meV_per_Å2": 12.0, "exfoliation_energy_meV_per_atom": 44, "layer_band_gap_eV": 3.14, "layer_gap_is_direct": true, "layer_valence_top_at": "Γ", "layer_conduction_bottom_at": "Γ", "layer_band_gap_hse06_eV": 3.68, "layer_ionisation_energy_eV": 6.87, "layer_electron_affinity_eV": 3.73, "layer_magnetic_order_without_4f_moments": "none", "layer_thickness_between_outermost_nuclei_Å": 6.63, "layer_strain_when_freed_percent": {"least": -0.2, "greatest": -0.1}, "layer_spacing_in_the_crystal_Å": 9.13, "shortest_contact_between_layers_Å": 4.22}, "ground_state": {"method": "r²SCAN+rVV10", "program": "our DFT code", "energy_above_hull_meV_per_atom": 0, "magnetic_order_without_4f_moments": "none"}, "notes_on_the_results": {"notes": ["Where the edges lie is less sure than the gap, since other valleys may come close.", "In HSE06, by our DFT code, at the same positions and without spin–orbit coupling, the layer's gap is 3.68 eV, direct or nearly so. The crystal's gap in HSE06 is 3.47 eV.", "The remaining notes are on the crystal's structure and ground state.", "The ground state's band edges weren't searched for again with spin–orbit coupling, so its gap with that may be too wide."]}, "run_times": {"this_property": ["Our DFT code, r²SCAN+rVV10 single point, 5 runs (6 atoms): from 7 s (90 k-points) to 11 s (30 k-points, cell with vacuum) on 4 vCPUs (AMD EPYC), summing to 50 s.", "Our DFT code, r²SCAN+rVV10 relaxation in a fixed cell, 4 runs (6 atoms, 30 k-points, cell with vacuum): from 16 s (4 steps) to 20 s (5 steps) on 4 vCPUs (AMD EPYC), summing to 70 s.", "Our DFT code, r²SCAN+rVV10 single point with band energies, 2 runs (6 atoms, 30 k-points, cell with vacuum): 16 s (bands at 25 k-points) and 19 s (bands at 51 k-points) on 4 vCPUs (AMD EPYC).", "Our DFT code, HSE06 single point with band energies, 2 runs (6 atoms): 70 s (64 k-points, bands at 4 k-points) and 88 s (18 k-points, bands at 5 k-points, cell with vacuum) on 16 vCPUs (AMD EPYC).", "Together these used 52 vCPU-minutes."]}}